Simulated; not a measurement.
{"material": "amorphous SiO₂/largely crystalline HfO₂ with an oxide layer of 75% Nb and 25% Sc", "family": "dipole layers between amorphous silica and largely crystalline hafnia", "design": {"dopant": "Sc", "codopant": "Nb", "share": 75}, "added_cations_1e14_per_cm2": {"Nb": 5.44, "Sc": 1.81}, "method": "Learned potentials made this structure. NEP89 quenched the two films, and PET-MAD relaxed them, and then, with every mass set to 25 u, melted the middle of the stack at 5000 K, held it at 3200 K for 4.5 ps, cooled it to 1400 K in 9 ps and then to 100 K, and relaxed it. r²SCAN at 500 eV (PAW, Γ point, dipole correction) then relaxed it for up to 12 steps, towards 0.12 eV/Å. Atoms tagged 0 stayed where the potentials put them, and those tagged 2 moved as one body. The undoped stacks' and crystalline oxides' values were calculated beforehand in the DFT code, with the same PAW files. A threshold shift is the vacuum step of a blank, which is the same stack with a layer of HfO₂, less this stack's.", "check_against_measurements": "This method missed its check: for six elements, differences between mean shifts were 0.32 V off, where 0.25 was allowed and predicting no change gives 0.44. That supports a large change's direction, and not its size. The other quantities are unchecked. No measured shift was compared for Nb. Measured with Sc alone, in other stacks: −0.05 V for a whole film of its oxide, with fixed charge taken out (Adachi et al., ECS Transactions 11(4), 157, 2007).", "limits": "There is no silicon channel, gate metal or fixed charge, and the layer was put at the interface by hand. The potentials have no explicit long-range electrostatics. PET-MAD's energies favour large dipoles more than r²SCAN's do, so it probably exaggerates differences between layers. The slab's free faces can set its gap. The melt's height is fixed by an assumed volume for each oxide, which the added thickness mostly repeats.", "note": "This is one small glass. Its step scatters from glass to glass by 0.6 to 1.2 V, depending on the layer, so only the mean of many is a prediction. A state's shares are as the DFT code divides it among the atoms, and another division would give other shares.", "zero_of_the_shifts": "The blank only adds HfO₂ to HfO₂, which should shift nothing, yet its vacuum step lies 0.26 ± 0.05 V from that of the stack with no layer, for an unknown cause. So the zero of these shifts is unsure by about that much, and those from the blank were mostly more negative than the measured ones. This layer's mean shift is negative from the blank and positive from the stack with no layer, so the calculation doesn't show which way it moves a threshold.", "threshold_shift_of_all_cells_V": {"mean": -0.205, "standard_error": 0.066, "cells": 126, "mean_from_the_stack_with_no_layer": 0.056}, "r2SCAN": {"vacuum_step_hafnia_less_silica_eV": 0.196, "slab_gap_eV": 2.353, "highest_filled_state_shares": {"O": 0.95, "Si": 0.0, "Hf": 0.05, "Nb": 0.0, "Sc": 0.0}, "lowest_empty_state_shares": {"O": 0.32, "Si": 0.02, "Hf": 0.01, "Nb": 0.65, "Sc": 0.01}, "threshold_shift_V": -1.624, "largest_force_left_eV_per_angstrom": 0.194, "dopants": {"Nb": {"effective_coordination_number": 4.75, "oxygen_bond_angstrom": 1.933, "share_of_its_oxygens_on_Si": 0.45, "share_of_its_oxygens_on_Hf": 0.45}, "Sc": {"effective_coordination_number": 4.66, "oxygen_bond_angstrom": 2.091, "share_of_its_oxygens_on_Si": 0.55, "share_of_its_oxygens_on_Hf": 0.45}}, "Si_O_Si_bridges": 39, "oxygens_on_one_Si": 18, "O_O_bonds": 0}, "structure_from_the_learned_potentials": {"cell_angstrom": [10.5, 10.5, 30.0], "elements": "O Si Si Si O O O Si O O O Si Si O Si O Si Si Si O Si O O Si O O O Si Si O O O O O Si O O Si O O Si O O O O Si O O Si O O O O Si O Si O O O Si Si O O Si O O O O O O O O O O O O O O O Hf O O O Hf O O O Hf O O Hf O Hf O O O O Hf O O O Hf O O Hf O O Hf Hf Hf O O O Hf O Hf O O O O O Hf Hf Hf Hf O O O Hf Hf O O Hf O O O Hf Hf Hf O Hf O O O O O O O O Nb O O O O O O O O Nb O Nb O O O Sc Nb Nb O Sc Nb", "tags": "00111100000110111001000110100110001110100111110011010100111110001101111012212111111212121221211121122221122121122121221212122111122212221121222111111111111111111111111111", "positions_angstrom": [[3.377, 3.662, 6.128], [4.443, 4.417, 7.112], [7.061, 6.476, 9.281], [10.138, 0.531, 16.017], [9.495, 2.303, 12.594], [5.498, 5.681, 12.544], [4.053, 10.207, 8.576], [3.452, 9.07, 7.573], [10.32, 10.194, 5.941], [0.429, 7.787, 7.224], [9.6, 4.135, 7.439], [3.114, 9.963, 12.429], [4.46, 0.449, 9.922], [0.727, 4.237, 5.484], [6.944, 1.847, 10.766], [3.317, 1.636, 10.198], [0.015, 7.692, 17.319], [1.226, 7.245, 8.573], [0.24, 4.218, 8.558], [7.99, 2.54, 15.005], [5.361, 7.169, 7.056], [0.87, 9.965, 8.396], [9.397, 2.346, 5.45], [0.701, 7.97, 11.751], [0.553, 1.334, 10.351], [4.699, 8.564, 6.669], [7.025, 10.347, 14.296], [9.644, 3.925, 5.852], [10.428, 0.563, 9.071], [9.546, 10.362, 14.594], [8.502, 2.092, 10.384], [4.219, 6.012, 6.989], [7.773, 5.666, 8.083], [6.551, 6.678, 6.064], [2.046, 1.866, 11.199], [5.954, 3.089, 10.584], [10.088, 3.884, 9.976], [0.819, 9.331, 6.896], [6.902, 1.337, 12.341], [2.749, 7.837, 8.411], [1.814, 3.294, 6.33], [8.153, 7.461, 10.003], [2.276, 0.841, 12.41], [8.041, 6.497, 13.327], [0.501, 7.057, 13.097], [4.132, 4.82, 12.771], [6.019, 4.172, 6.719], [0.948, 5.666, 8.669], [8.566, 8.912, 10.663], [7.248, 9.355, 11.504], [9.992, 1.498, 7.818], [9.389, 8.709, 17.889], [1.41, 1.772, 5.92], [4.979, 4.263, 10.061], [2.364, 9.515, 6.445], [7.235, 5.285, 6.574], [2.052, 8.815, 12.107], [7.868, 7.566, 15.793], [0.802, 7.642, 10.154], [10.019, 2.682, 11.077], [6.471, 6.372, 13.61], [4.112, 3.984, 8.636], [5.928, 7.349, 8.584], [10.37, 1.303, 6.236], [6.102, 5.444, 10.056], [8.795, 0.806, 16.96], [1.483, 3.366, 7.928], [9.201, 10.054, 9.658], [6.042, 0.786, 9.86], [2.942, 5.744, 13.43], [3.82, 4.429, 11.2], [8.346, 4.826, 5.457], [9.613, 3.336, 17.916], [3.418, 5.345, 22.732], [10.417, 0.094, 22.729], [2.977, 4.414, 19.442], [6.917, 7.872, 22.542], [8.68, 1.808, 20.826], [8.342, 9.376, 20.51], [3.277, 8.148, 20.518], [5.215, 6.647, 20.889], [1.693, 1.767, 20.89], [1.322, 2.309, 18.414], [10.418, 3.871, 24.118], [3.677, 1.382, 18.812], [8.666, 2.578, 24.489], [2.677, 6.02, 16.392], [1.667, 1.208, 23.012], [2.828, 3.162, 16.305], [5.167, 7.83, 24.497], [3.418, 3.87, 24.115], [10.235, 6.229, 18.02], [5.169, 1.207, 23.012], [5.129, 5.054, 17.345], [1.807, 6.738, 20.893], [7.007, 1.205, 18.784], [3.416, 2.619, 22.528], [7.734, 2.707, 17.204], [5.186, 1.273, 20.809], [1.671, 5.018, 24.549], [3.417, 0.092, 22.726], [8.667, 6.463, 23.029], [1.667, 2.577, 24.482], [3.542, 6.936, 18.851], [0.893, 3.327, 16.632], [8.668, 10.274, 24.546], [10.418, 5.347, 22.736], [6.905, 7.882, 20.329], [10.416, 9.127, 24.124], [10.484, 2.477, 20.073], [0.696, 4.869, 15.258], [5.168, 2.576, 24.484], [10.41, 2.623, 22.531], [4.582, 3.81, 15.827], [5.168, 5.016, 24.547], [8.781, 5.237, 19.042], [10.408, 7.874, 22.543], [8.665, 7.831, 24.504], [2.195, 9.668, 20.102], [6.916, 2.62, 22.529], [7.867, 4.905, 16.92], [8.667, 1.21, 23.014], [5.216, 10.476, 18.981], [5.17, 6.459, 23.025], [6.919, 3.87, 24.117], [5.194, 3.809, 20.511], [5.097, 9.142, 20.422], [5.86, 2.535, 16.531], [1.855, 0.295, 18.506], [3.418, 9.126, 24.121], [6.92, 5.346, 22.734], [1.669, 10.273, 24.543], [4.86, 5.388, 19.277], [5.166, 10.272, 24.544], [1.665, 7.831, 24.496], [8.669, 5.018, 24.55], [6.807, 2.488, 20.476], [3.454, 2.654, 20.34], [6.918, 9.125, 24.123], [0.128, 1.983, 15.469], [1.668, 6.46, 23.026], [6.918, 0.092, 22.729], [3.415, 7.87, 22.54], [8.386, 6.427, 20.683], [4.389, 3.629, 13.806], [2.583, 8.167, 15.17], [9.718, 8.737, 11.856], [4.172, 9.97, 13.636], [6.788, 9.194, 18.533], [3.329, 7.914, 16.844], [5.12, 7.623, 16.575], [6.038, 5.61, 14.997], [1.175, 3.112, 11.649], [4.309, 9.959, 11.238], [3.669, 9.624, 17.799], [10.293, 0.456, 19.248], [1.487, 7.953, 17.931], [7.36, 3.776, 19.087], [5.993, 9.696, 12.971], [10.466, 4.51, 20.006], [6.743, 6.432, 16.684], [6.792, 6.511, 18.711], [0.056, 7.495, 15.693], [0.869, 10.333, 16.757], [1.543, 5.879, 19.224], [8.375, 1.333, 13.797], [8.59, 10.143, 18.867], [5.947, 7.956, 13.54], [9.194, 7.826, 14.214], [1.7, 6.337, 14.755]]}, "structure_after_r2SCAN": {"cell_angstrom": [10.5, 10.5, 30.0], "elements": "O Si Si Si O O O Si O O O Si Si O Si O Si Si Si O Si O O Si O O O Si Si O O O O O Si O O Si O O Si O O O O Si O O Si O O O O Si O Si O O O Si Si O O Si O O O O O O O O O O O O O O O Hf O O O Hf O O O Hf O O Hf O Hf O O O O Hf O O O Hf O O Hf O O Hf Hf Hf O O O Hf O Hf O O O O O Hf Hf Hf Hf O O O Hf Hf O O Hf O O O Hf Hf Hf O Hf O O O O O O O O Nb O O O O O O O O Nb O Nb O O O Sc Nb Nb O Sc Nb", "tags": "00111100000110111001000110100110001110100111110011010100111110001101111012212111111212121221211121122221122121122121221212122111122212221121222111111111111111111111111111", "positions_angstrom": [[3.377, 3.662, 6.128], [4.443, 4.417, 7.112], [7.08, 6.495, 9.282], [10.282, 0.485, 15.716], [9.557, 2.366, 12.507], [5.443, 5.939, 12.443], [4.053, 10.207, 8.576], [3.452, 9.07, 7.573], [10.32, 10.194, 5.941], [0.429, 7.787, 7.224], [9.6, 4.135, 7.439], [3.17, 10.012, 12.423], [4.508, 0.454, 9.908], [0.727, 4.237, 5.484], [7.02, 1.839, 10.705], [3.38, 1.657, 10.158], [0.245, 7.862, 17.146], [1.226, 7.245, 8.573], [0.24, 4.218, 8.558], [8.035, 2.729, 14.822], [5.361, 7.169, 7.056], [0.87, 9.965, 8.396], [9.397, 2.346, 5.45], [0.783, 7.986, 11.714], [0.606, 1.346, 10.309], [4.699, 8.564, 6.669], [7.041, 10.567, 14.354], [9.644, 3.925, 5.852], [10.428, 0.563, 9.071], [9.59, 10.241, 14.384], [8.574, 2.059, 10.289], [4.219, 6.012, 6.989], [7.773, 5.666, 8.083], [6.551, 6.678, 6.064], [2.104, 1.892, 11.145], [6.028, 3.079, 10.492], [10.068, 3.937, 9.967], [0.819, 9.331, 6.896], [7.007, 1.382, 12.29], [2.749, 7.837, 8.411], [1.814, 3.294, 6.33], [8.158, 7.499, 9.987], [2.324, 0.889, 12.37], [8.096, 6.646, 13.044], [0.618, 7.005, 12.997], [4.265, 4.844, 12.701], [6.019, 4.172, 6.719], [0.948, 5.666, 8.669], [8.6, 8.922, 10.696], [7.341, 9.403, 11.58], [9.992, 1.498, 7.818], [9.564, 8.853, 17.588], [1.41, 1.772, 5.92], [5.032, 4.253, 10.025], [2.364, 9.515, 6.445], [7.235, 5.285, 6.574], [2.107, 8.87, 12.063], [8.031, 7.586, 15.59], [0.828, 7.661, 10.125], [10.076, 2.702, 11.015], [6.558, 6.507, 13.453], [4.112, 3.984, 8.636], [5.928, 7.349, 8.584], [10.37, 1.303, 6.236], [6.142, 5.44, 10.043], [9.002, 0.847, 16.71], [1.483, 3.366, 7.928], [9.224, 10.05, 9.668], [6.095, 0.764, 9.829], [3.015, 5.547, 13.48], [3.887, 4.434, 11.158], [8.346, 4.826, 5.457], [9.881, 3.376, 17.525], [3.689, 5.307, 22.457], [10.687, 0.056, 22.454], [3.244, 4.342, 19.191], [7.187, 7.835, 22.267], [8.958, 1.66, 20.486], [8.615, 9.342, 20.297], [3.517, 8.114, 20.271], [5.453, 6.62, 20.622], [1.956, 1.762, 20.602], [1.538, 2.221, 18.069], [10.688, 3.833, 23.843], [3.911, 1.338, 18.53], [8.936, 2.54, 24.214], [2.479, 6.103, 16.492], [1.938, 1.17, 22.737], [3.021, 3.216, 15.928], [5.437, 7.792, 24.222], [3.689, 3.832, 23.84], [10.506, 6.432, 17.911], [5.44, 1.169, 22.737], [5.316, 5.015, 17.098], [2.072, 6.677, 20.601], [7.242, 1.192, 18.544], [3.686, 2.581, 22.253], [7.965, 2.724, 17.003], [5.451, 1.235, 20.532], [1.942, 4.98, 24.274], [3.688, 0.054, 22.451], [8.938, 6.425, 22.754], [1.937, 2.539, 24.207], [3.737, 6.919, 18.589], [1.065, 3.156, 16.278], [8.938, 10.236, 24.271], [10.689, 5.309, 22.461], [7.149, 7.873, 20.074], [10.687, 9.089, 23.849], [10.773, 2.401, 19.766], [0.714, 4.816, 15.128], [5.438, 2.538, 24.209], [10.68, 2.585, 22.256], [4.857, 3.723, 15.611], [5.438, 4.979, 24.272], [9.078, 5.267, 18.79], [10.679, 7.836, 22.268], [8.935, 7.793, 24.229], [2.54, 9.697, 19.87], [7.187, 2.583, 22.254], [8.079, 4.919, 16.709], [8.937, 1.173, 22.739], [5.461, 10.445, 18.706], [5.44, 6.421, 22.75], [7.189, 3.832, 23.842], [5.48, 3.761, 20.19], [5.347, 9.1, 20.136], [6.054, 2.448, 16.417], [2.119, 0.166, 18.187], [3.688, 9.088, 23.846], [7.19, 5.308, 22.459], [1.939, 10.235, 24.268], [5.08, 5.366, 19.042], [5.437, 10.235, 24.268], [1.935, 7.793, 24.221], [8.94, 4.981, 24.275], [7.076, 2.455, 20.226], [3.736, 2.588, 20.074], [7.188, 9.087, 23.848], [0.095, 1.943, 15.02], [1.938, 6.422, 22.751], [7.189, 0.055, 22.454], [3.686, 7.833, 22.265], [8.644, 6.409, 20.414], [4.752, 3.604, 13.577], [2.856, 7.987, 14.934], [9.802, 8.739, 11.836], [4.217, 10.074, 13.638], [7.069, 9.183, 18.316], [3.52, 7.871, 16.664], [5.299, 7.547, 16.387], [6.261, 5.6, 14.786], [1.243, 3.156, 11.545], [4.355, 9.993, 11.232], [3.962, 9.607, 17.471], [10.613, 0.378, 18.96], [1.686, 8.382, 17.683], [7.733, 3.747, 18.893], [6.069, 9.836, 13.033], [10.737, 4.446, 19.676], [6.942, 6.417, 16.482], [6.987, 6.482, 18.486], [0.229, 7.572, 15.522], [1.141, 10.476, 16.344], [1.809, 5.758, 18.94], [8.496, 1.424, 13.759], [8.816, 10.226, 18.72], [6.059, 8.098, 13.602], [9.294, 7.902, 14.054], [1.73, 6.284, 14.689]]}, "run_times": ["melt and quench of 2 cells with the learned potential PET-MAD, 64 runs (170 atoms): 2,147 to 6,907 s each on 4 vCPUs (AMD EPYC, Intel Xeon).", "r²SCAN relaxation, 126 runs (170 atoms): 148 to 974 s each on 16 vCPUs (AMD EPYC, Intel Xeon).", "HSE06 single point, 4 runs (170 atoms): 543 to 800 s each on 16 vCPUs (AMD EPYC, Intel Xeon)."]}